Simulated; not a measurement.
{"what": "Modifying a surface, as before an etch: H replaced by I, on Si(100)-(2×1), with one H on each dimer atom", "coverage": "1 exchange in the cell, which is 0.8 per nm², or 1/8 for each (1×1) cell of the unreconstructed face", "series": "The coverage changes, through 1, 2, 4, 6 and 8 in the cell.", "method": "Plane-wave PAW DFT in our DFT code, with a smooth cutoff centred on 570 eV, a Γ-centred 3×3 mesh, a dipole correction, and Gaussian smearing of 0.02 eV, extrapolated to zero. Slabs and gases were relaxed in r²SCAN+rVV10. RPBE, rev-vdW-DF2 and HSE06 are single points on the r²SCAN+rVV10 structures and lattice, and of those only rev-vdW-DF2 has dispersion. The cell keeps the untreated lattice, so a modified layer can be strained. Energies have no zero-point, thermal or spin–orbit terms, and none is a barrier. Each slab's energy had a search for lower electronic states, spin-polarised ones included (a lighter one in HSE06). Each gas is the lowest of a few shapes, in each functional's own lowest spin, which needn't be the measured ground state.", "starting_surface": "H₂₄Si₅₆, over 118.2 Å². The slab was cut from the bulk crystal, with 7 atomic layers and an H-capped back. The lowest 2 layers and their H are held. This is the flat monohydride, whereas a wafer that was last cleaned in HF is rougher and richer in H.", "search": "Basin hopping with short anneals, on the learned potentials PET-MAD-XS and PET-MAD-S (1.6), which have no spin, tried 4,610 structures, with the added atoms on the surface, in its bonds and beneath it. The lowest structures on like materials and with other added elements were also tried here, first on a learned potential. The surface's own atoms could move, but none was added or lost beyond the exchange, which fixes only the net composition. A structure didn't count if a molecule had come off (but for a hydride that hydrogen bonds hold), if two like added atoms had bonded, if one lay among the held atoms, or if it stood over 6 Å above the starting top. DFT calculated 1 of them and relaxed 1, with PET-MAD-S choosing the optimiser's steps. The lowest in this cell needn't be the real surface's form, nor one that it can reach.", "known_errors": "This kind's check against measurements passed for structures, and missed for energies and levels. In r²SCAN+rVV10, 25 bond lengths of adatoms on metals, Si and Ge were off by a mean 1.3% (0.03 Å), and the commonest site was right in all 30 layers, though for I on Ni(100) the lowest structure was a rebuilt one, and not the measured overlayer. It overbound H, O, Cl and I on metals by a mean 12% of the bond to the free atom (0.41 eV in 14 cases, against a mark of 8%), and by 28% in the four with a halogen. On those 14, rev-vdW-DF2 erred by 12% and RPBE by 5%. They take the lowest calculated coverage, which can be below the measured one. In r²SCAN+rVV10, eight changes of a work function, ionisation energy or electron affinity were off by a mean 38% (0.51 eV, against a mark of 25%), and 11 of 12 measured signs were right. The largest error was 87% (2.6 eV), for O on diamond, where the search found a rebuilt layer that the real surface needn't have. No binding energy was checked on a semiconductor. Against nine measured enthalpies of reactions among main-group gases, the bare electronic energies were off by a mean 2% (0.16 eV) in r²SCAN+rVV10, 8% in RPBE, 5% in rev-vdW-DF2 and 2% in HSE06. Against four of tungsten's fluorides, which also lack spin–orbit coupling, r²SCAN+rVV10 overbound by a mean 7% (0.9 eV). Removal energies haven't been checked against measurements, and aren't etch rates. They can jump by several eV between coverages, with how well the hole heals. Of about 1,600 whose remaining atoms another calculation also reached, a fifth were over 10% lower with the rest in its lowest known form. RPBE's removal energies can be far below the others'. In one test each on Si, TiN and HfO₂, relaxing the slabs in RPBE at its own volume raised them by 1, 5 and 19% (up to 0.65 eV), which closed under a fifth of that difference. A second search, twice as hard and from another seed, ended over 0.05 eV a cell above or below the first in 3 of 78 plain overlayers, and in 33 of 76 rebuilt layers. Those 33 differed by a median 3% of the mean reaction energy (0.04 eV), and four by over 10%. On the same structures and one k-point, VASP differed from our DFT code by a mean 0.7% in both 173 reaction energies (0.01 eV) and 100 removal energies (0.03 eV).", "lowest_structure_in_r²SCAN+rVV10": "The added atoms lie on the surface, and break none of its back bonds.", "reaction_energies_eV (negative is downhill)": [{"reaction": "H(surface) + HI(g) → I(surface) + H₂(g)", "mean_from_the_starting_surface": {"r²SCAN+rVV10": -0.96, "RPBE": -0.68, "rev-vdW-DF2": -0.96, "HSE06": -0.73}, "methods_on_its_sign": "they agree"}, {"reaction": "H(surface) + 1/2 I₂(g) → I(surface) + 1/2 H₂(g)", "mean_from_the_starting_surface": {"r²SCAN+rVV10": -1.01, "RPBE": -0.72, "rev-vdW-DF2": -0.96, "HSE06": -0.81}, "methods_on_its_sign": "they agree"}], "taking_off_an_atom": {"about": "The energy to take one atom of the surface into the gas, alone or with ligands from within 5 Å. PET-MAD-S ranked up to 12 unlike atoms that have enough within that reach, mostly with only their own and the nearest others, and DFT relaxed what the easiest of those left behind. That had no further search, so each value is an upper bound on its reaction's energy in this cell. A lone atom was taken from a modified site. Bonds and moves are net changes, since a like atom can drop into the hole. Only these products were tried.", "from_this_surface": [{"leaves_as": "SiI(g)", "its_unpaired_electrons_in_r²SCAN+rVV10": 1, "energy_eV": {"r²SCAN+rVV10": 6.21, "RPBE": 5.13, "rev-vdW-DF2": 5.77, "HSE06": 6.05}, "methods_on_the_sign": "they agree", "bonds_cut": {"Si–Si": 3, "Si–H": 1, "Si–I": 1}, "net_bonds_gained_by_the_rest": {"Si–H": 1}, "its_ligands": "It had none of its 1 ligand, and took 1 from other atoms.", "atoms_tried": 4, "largest_move_of_the_rest_Å": 2.47}], "from_the_starting_surface": [{"leaves_as": "SiH(g)", "its_unpaired_electrons_in_r²SCAN+rVV10": 1, "energy_eV": {"r²SCAN+rVV10": 6.92, "RPBE": 6.04, "rev-vdW-DF2": 6.48, "HSE06": 6.86}, "methods_on_the_sign": "they agree", "bonds_cut": {"Si–Si": 3}, "its_ligands": "It had 1 of its 1 ligand already.", "atoms_tried": 3, "largest_move_of_the_rest_Å": 1.04, "with_the_rest_in_its_lowest_known_form": {"about": "Another calculation reached a lower structure of the remaining atoms, by taking SiI off the surface with H replaced by I (1 in the cell). Getting there from this one may take several hops, which weren't calculated.", "energy_eV": {"r²SCAN+rVV10": 6.76, "RPBE": 5.9, "rev-vdW-DF2": 6.31, "HSE06": 6.73}}}]}, "the_modified_layer": {"about": "All in r²SCAN+rVV10, as means over each group. For the surface's own atoms, two numbers are the values before and after the modification. Bonds are judged by distance. A back bond joins two of the starting surface's atoms, other than H and terminal groups, and counts as broken once it's 25% longer or another atom has gone into it. ICOHP (more negative for a stronger covalent bond, and not a bond energy) and the bond order ICOBI come from our DFT code's own, still provisional projection, and compare only between bonds of the same elements. Bader's charges are left out where their basins are in doubt. Löwdin's depend on the projection, and show only trends.", "added_atoms": [{"atoms": "1 I, bonded to 1 Si", "height_over_those_Å": 2.29, "Bader_charge_e": -0.56, "Löwdin_charge_e": -0.12, "I–Si": {"length_Å": 2.48, "ICOHP_eV": -5.29, "ICOBI": 0.93}}], "lowest_and_highest_added_atom_over_the_starting_top_Å": [0.84, 0.84], "mean_distance_to_the_nearest_like_added_atom_Å": {"I": 10.87}, "the_surface's_atoms": [{"atoms": "1 Si, bonded to 1 I of the added atoms", "rise_Å": -0.05, "Bader_charge_e": [0.68, 0.35], "change_of_Löwdin_charge_e": 0.03, "back_bonds_an_atom": {"before": 3.0, "kept": 3.0}, "kept_back_bonds": {"to": "Si", "length_Å": [2.373, 2.371], "ICOHP_eV": [-5.35, -5.32], "ICOBI": [0.934, 0.906]}}], "broken_back_bonds_in_the_cell": 0}, "levels_eV": {"about": "The edges are the highest filled and lowest empty levels on the mesh, from the vacuum over the top face. The whole slab's are often states of its untreated back, so the upper half's take only levels with a third or more of their weight above about the starting slab's middle, and can jump by 1 eV or more as a level crosses that share. They are a thin slab's, which may be surface states, and aren't the bulk's ionisation energy or electron affinity.", "edges": {"r²SCAN+rVV10": {"before": {"whole_slab": [-5.22, -3.77], "upper_half": [-5.22, -3.77]}, "after": {"whole_slab": [-5.41, -3.97], "upper_half": [-5.41, -3.97]}}, "HSE06": {"before": {"whole_slab": [-5.46, -3.59], "upper_half": [-5.46, -3.59]}, "after": {"whole_slab": [-5.67, -3.81], "upper_half": [-5.67, -3.81]}}}, "rise_of_the_vacuum_level_over_the_held_atoms'_potential": {"r²SCAN+rVV10": 0.19, "RPBE": 0.18, "rev-vdW-DF2": 0.18, "HSE06": 0.21}}, "other_structures": {"others_that_r²SCAN+rVV10_relaxed_to_within_0.01_to_0.2_eV_a_cell": 0}, "structure": {"about": "Relaxed in r²SCAN+rVV10, in Cartesian Å, and without its 52 deepest atoms.", "cell": [[10.872, 0.0, 0.0], [0.0, 10.872, 0.0], [0.0, 0.0, 30.0]], "added": ["I 2.55 5.60 13.18"], "others": ["H 5.28 2.87 12.35", "H 10.74 8.28 12.35", "H 2.59 0.13 12.34", "H 8.02 5.56 12.34", "H 5.55 8.02 12.34", "H 0.13 2.60 12.34", "H 8.28 10.74 12.34", "Si 10.36 8.66 10.95", "Si 2.21 0.51 10.95", "Si 7.64 5.94 10.95", "Si 5.94 7.65 10.95", "Si 0.51 2.21 10.95", "Si 8.66 10.36 10.94", "Si 4.93 3.22 10.94", "Si 3.23 4.93 10.89", "Si 9.43 6.87 9.73", "Si 1.28 9.59 9.73", "Si 6.87 9.43 9.73", "Si 9.59 1.28 9.73", "Si 4.00 1.43 9.73", "Si 6.72 4.15 9.73", "Si 1.42 3.99 9.71", "Si 4.16 6.73 9.71", "Si 8.16 2.72 8.49", "Si 5.44 10.87 8.49", "Si 10.86 5.44 8.48", "Si 2.71 8.16 8.48"]}, "run_times": ["r²SCAN+rVV10 relaxation of the starting surface in our DFT code, with other functionals' single points (80 atoms): 309 s on 16 vCPUs (AMD EPYC).", "r²SCAN+rVV10 relaxations of a gas in our DFT code, with other functionals' single points, 5 runs (2 atoms): 29 to 686 s each on 8 vCPUs (AMD EPYC).", "relaxations with the treatment undone, on the learned potential PET-MAD-S (1.6): 124 s on 16 vCPUs (Intel Xeon 6975P-C).", "r²SCAN+rVV10 relaxations of the surfaces that products leave behind, in our DFT code, with other functionals' single points, 3 runs (78 atoms): 731 to 3,927 s each on 16 vCPUs (AMD EPYC, AMD EPYC 9755).", "HSE06 single points in our DFT code, from r²SCAN+rVV10's states (80 atoms): 49 s on one H200.", "a look for atoms to remove, on the learned potential PET-MAD-S (1.6): 27 s on 16 vCPUs (AMD EPYC).", "basin hopping on the learned potentials PET-MAD-XS and PET-MAD-S (1.6), 2 runs (80 atoms): 584 to 1,059 s each on 16 vCPUs (AMD EPYC, Intel Xeon).", "r²SCAN+rVV10 relaxations of a coverage's candidates in our DFT code, with other functionals' single points (80 atoms): 732 s on 16 vCPUs (Intel Xeon).", "relaxations with a learned potential, and not DFT, 2 runs (80 atoms): 1 s each on one shared H100.", "HSE06 single points in our DFT code, from r²SCAN+rVV10's states (80 atoms): 1,588 s on 32 vCPUs (AMD EPYC 9755).", "HSE06 single points in our DFT code, from r²SCAN+rVV10's states (78 atoms): 29 s on one H100."]}